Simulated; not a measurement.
{"film": "amorphous In₂O₃", "defect": "two H in an oxygen vacancy", "method": "Plane-wave PAW DFT in VASP 6.6.1, with the potentials In_d, Ga_d_GW, Zn, O and H, at 450 eV, in a periodic amorphous cell of about 72 metal atoms, made self-consistent at the one k-point (¼, ¼, ¼). Each run begins with a rough one in PBEsol, which in a charged cell gives a BRMIX warning, as it starts from neutral atoms. Every run is a single point at a structure that r²SCAN relaxed in our DFT code, in a cell that a learned potential had quenched. A defect's structure is a minimum from a search about one site. It needn't be the lowest there, nor its charge the stable one. The cell has one defect for about 100 O, and a uniform background cancels any charge. Its O are matched to the perfect film's by the least movement, which also names any vacant site, and a distance from the defect is from the nearest of that site and its H. r²SCAN and LAK are meta-GGAs, and HSE06 is a screened hybrid. A quadrupole coupling, as NMR sees it, is C_Q = eQV_zz/h, where V_zz is the largest principal value in size of the electric field gradient at the nucleus, with the atoms at rest and no spin. η is that tensor's asymmetry, from 0 to 1, and near 1 the sign of C_Q means little. Q is 2.85783 for ²H, −25.58 for ¹⁷O, 772 for ¹¹⁵In, 107 for ⁷¹Ga and 122 for ⁶⁷Zn, in mb (Pyykkö, Mol. Phys. 116, 1328, 2018), the last good to 8%. The cores are frozen, so their polarisation is left out. The atoms described are any H, any hydroxyl's O, the nearest metal to any H on metal and, where electrons are trapped, the nearby metal or pair of metals whose spheres gain most s electrons in r²SCAN. Beside an H, those must also match the metals that hold the electrons in our DFT code. If that leaves no O or no metal, the most changed one is added, which is that within 4 Å whose 1s level the defect moves most, up or down. In, Ga and Zn count as bonded to O within 2.65, 2.35 and 2.5 Å, and to H within 2.45, 2.2 and 2.25, and H to O within 1.3.", "film's_making": "The film is modelled by 7 cubic, periodic and stoichiometric cells of 180 atoms, with no surface and no hydrogen of their own. A learned potential cooled each from a melt, at 30 K/ps from 1,900 to 700 K, at no pressure. Most compositions were cooled more slowly, but those like this one then tend to crystallise. 5 more of this film's cells were dropped for beginning to crystallise. r²SCAN relaxed the cells to zero pressure, though a cube keeps a shear stress of about 1 GPa, and aged them: it put a vacancy (neutral, and +2) or a proton at each O, or a hydride beside each metal atom, relaxed, undid that and relaxed again, and kept any form that was over 0.04 eV lower with no O–O or metal–metal bond. A wider search can still find lower ones. A sputtered or ALD film isn't made so, and its structure may differ.", "known_errors": "Against PySCF's r²SCAN with all electrons in 11 small molecules, the gradients at In, Ga and Zn were on average 10 to 12% too small with the usual potentials, and 2 to 4% with semicore ones, which free the next s and p shells. With either they were about 4% too small at O, and 3% too large at H. In four cells of amorphous InGaZnO₄, semicore potentials raised In's by 10%, Ga's by 9% and Zn's by 4%. No value here is corrected for that. In five defects' cells with the usual potentials, a cutoff of 600 eV or four k-points moved an element's in r²SCAN by under 1% on average. No larger cell was tried, and no second code has repeated a film.", "lab_check": "Against seven measured couplings of Zn, Ga and O in crystalline oxides and hydroxides, r²SCAN's median miss was 20%, which misses our bar of 15%, LAK's 20% and HSE06's 18%. r²SCAN's were 20 to 26% too small at three Ga, 43% at the one Zn, and up to 17% too large at three O. With semicore potentials, which we tried afterwards, its median miss was 18%. We found none at In or H, or in a film.", "series": "Quadrupole couplings: pairs of H in oxygen vacancies in amorphous In₂O₃", "cell": {"name": "cell 5, site 174", "atoms_with_no_defect": "In72 O108", "side_Å": 13.43, "film's_density_g/cm³": 6.77}, "charge": "0", "hydrogen_is": "two H on metals", "metals_about_the_vacant_site_in_the_perfect_film": "In3", "atoms_within_4_Å_of_the_defect_or_described_below,_by_their_numbers_in_this_cell,_xyz_in_Å": "the vacant site: 0.32 0.80 -1.72; H 179: 0.00 0.00 0.00; H 180: 0.13 0.58 -2.21; In 67: -0.89 1.08 -3.59; In 60: 1.25 -1.15 -0.65; In 54: -0.56 1.50 1.27; In 41: 2.13 2.20 -1.94; O 121: -1.28 2.27 -0.45; O 131: 0.68 2.80 -3.40; O 74: 1.95 -1.22 1.36; O 133: 2.26 -1.24 -2.47; O 91: 0.56 0.28 -5.04; O 117: -0.88 0.17 2.84; O 146: 3.14 0.83 -0.66; O 108: -0.57 -2.19 -3.25; O 92: -2.83 0.19 -3.07; O 73: 1.36 2.21 1.77; In 57: -0.67 3.86 -1.70; In 55: 1.19 -1.69 -4.24; O 111: 0.60 -3.11 -0.76; O 120: 1.34 3.87 -0.90; In 24: 2.85 0.68 1.62; O 163: -2.22 2.96 -2.87; O 93: 3.15 1.35 -3.66; In 22: -3.05 1.53 -1.30; O 109: -3.46 0.17 0.24; In 39: 0.76 -1.30 3.15; O 178: -2.31 -2.73 -0.18; In 13: 1.87 1.93 -5.23; O 171: -1.85 1.41 -5.48", "nuclei": [{"nucleus": "²H of atom 179", "is": "an H on metal", "neighbours_(and_how_many_O_each_metal_has)": "In at 1.82 Å (3 O), In at 2.04 Å (4 O); nearest O at 2.64 and 2.67 Å; H at 2.29 Å", "C_Q_MHz": {"r²SCAN": 0.066, "LAK": 0.069, "HSE06": 0.068}, "η": {"r²SCAN": 0.1, "LAK": 0.1, "HSE06": 0.1}}, {"nucleus": "²H of atom 180", "is": "an H on metal", "neighbours_(and_how_many_O_each_metal_has)": "In at 1.79 Å (5 O); nearest O at 2.58 and 2.81 Å; H at 2.29 Å", "C_Q_MHz": {"r²SCAN": 0.052, "LAK": 0.055, "HSE06": 0.053}, "η": {"r²SCAN": 0.17, "LAK": 0.15, "HSE06": 0.17}}, {"nucleus": "¹⁷O of atom 74", "is": "the most changed O within 4 Å", "neighbours_(and_how_many_O_each_metal_has)": "In at 2.12 Å (6 O), In at 2.14 Å (3 O), In at 2.15 Å (6 O)", "from_the_defect_Å": 2.67, "in_the_perfect_film": "In at 2.13 Å (6 O), In at 2.22 Å (5 O), In at 2.34 Å (5 O), In at 2.35 Å (6 O)", "moved_from_there_Å": 1.34, "in_the_perfect_film_in_r²SCAN": {"C_Q_MHz": -1.39, "η": 0.71}, "C_Q_MHz": {"r²SCAN": 4.02, "LAK": 3.74, "HSE06": 4.24}, "η": {"r²SCAN": 0.71, "LAK": 0.72, "HSE06": 0.71}}, {"nucleus": "¹¹⁵In of atom 60", "is": "the nearest metal to an H on metal", "neighbours": "O at 2.06, 2.08 and 2.14 Å; H at 1.82 Å; nearest metal In at 3.33 Å", "from_the_defect_Å": 1.82, "in_the_perfect_film": "O at 2.07, 2.09, 2.11, 2.22 and 2.26 Å; nearest metal In at 3.18 Å", "moved_from_there_Å": 0.59, "in_the_perfect_film_in_r²SCAN": {"C_Q_MHz": 274, "η": 0.76}, "C_Q_MHz": {"r²SCAN": -268, "LAK": -265, "HSE06": -278}, "η": {"r²SCAN": 0.93, "LAK": 0.91, "HSE06": 0.93}}, {"nucleus": "¹¹⁵In of atom 67", "is": "the nearest metal to an H on metal", "neighbours": "O at 2.14, 2.20, 2.20, 2.34 and 2.41 Å; H at 1.79 Å; nearest metal In at 3.18 Å", "from_the_defect_Å": 1.79, "in_the_perfect_film": "O at 2.14, 2.18, 2.18, 2.20, 2.29 and 2.45 Å; nearest metal In at 3.21 Å", "moved_from_there_Å": 0.12, "in_the_perfect_film_in_r²SCAN": {"C_Q_MHz": 255, "η": 0.38}, "C_Q_MHz": {"r²SCAN": -360, "LAK": -357, "HSE06": -376}, "η": {"r²SCAN": 0.86, "LAK": 0.85, "HSE06": 0.85}}], "other_atoms_within_4_Å": {"columns": "the atom (and its neighbours), its distance from the defect in Å, C_Q in MHz in the perfect film in r²SCAN, the same here in r²SCAN, LAK and HSE06, and η here in r²SCAN", "rows": ["In 54 (4 O and 1 H, was 5 O) 2.04 -259 -261 -260 -279 0.10", "In 41 (5 O, was 6 O) 2.29 -89 270 267 284 0.38", "O 121 (In3) 2.52 4.37 5.11 4.73 5.37 0.38", "O 131 (In5) 2.58 -1.54 1.00 0.98 0.99 0.45", "O 133 (In3) 2.81 5.41 6.29 5.82 6.56 0.33", "O 91 (In4) 2.87 1.53 1.59 1.49 1.65 0.66", "O 117 (In4) 2.98 2.98 3.70 3.37 3.97 0.52", "O 146 (In4) 3.01 1.88 -2.29 -2.23 -2.37 0.76", "O 108 (In3) 3.04 2.96 -3.39 -3.08 -3.64 0.50", "O 92 (In4) 3.11 2.45 2.39 2.24 2.53 0.71", "O 73 (In3, was In4) 3.14 -1.76 3.14 2.89 3.38 0.54", "In 57 (6 O) 3.21 -153 117 117 123 0.06", "In 55 (6 O) 3.22 282 270 269 285 0.20", "O 111 (In3) 3.25 5.81 6.17 5.66 6.47 0.25", "O 120 (In4, was In3) 3.34 -2.95 2.43 2.24 2.60 0.71", "In 24 (6 O) 3.35 -208 -144 -142 -150 0.62", "O 163 (In4) 3.41 -3.06 -3.01 -2.85 -3.18 0.52", "O 93 (In4) 3.44 -2.64 -2.43 -2.27 -2.54 0.72", "In 22 (6 O, was 5 O) 3.44 245 252 250 264 0.70", "O 109 (In3) 3.48 3.31 3.14 2.82 3.40 0.92", "In 39 (6 O) 3.49 202 91 91 96 0.74", "O 178 (In3) 3.58 4.57 4.70 4.20 5.01 0.36", "In 13 (6 O) 3.73 -112 -105 -104 -110 0.22", "O 171 (In4) 3.91 -1.85 -1.90 -1.80 -2.01 0.38"]}, "run_times": ["r²SCAN ground state, with core levels and field gradients, in VASP, 2 runs (180 to 181 atoms): 602 to 911 s each on 16 vCPUs (AMD EPYC).", "LAK ground state, with core levels and field gradients, in VASP (181 atoms): 1,049 s on 16 vCPUs (AMD EPYC).", "HSE06 ground state, with core levels and field gradients, in VASP (181 atoms): 2,441 s on 16 vCPUs (Intel Xeon)."]}